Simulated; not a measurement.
{"formula": "FePdO4", "space_group": "I4_1md", "property": "magnetic moments under pressure", "method": {"name": "r²SCAN+U (U = 2.5 eV on Fe), from cells of slightly less and more volume with the shape and atoms relaxed, at 0 K", "program": "dft", "known_error": "In our tests of r²SCAN on three strongly magnetic metals, the net moment's fall with pressure was within 12% of the measured one in two of them, but three times too small in YFe₂, and in 29 crystals whose d ln m/d ln V was 1 or more, another meta-GGA found no magnetic order in half, and typically differed by a factor of two in the rest."}, "notes": ["The remaining notes are on the crystal's structure and ground state.", "r²SCAN+U can choose the wrong magnetic order, or give one to a crystal that really has none."], "caution": "Some of these results are doubtful; see the notes after them.", "values": {"log_moment_slope_with_log_volume": null, "hydrostatic_bulk_modulus_GPa": null}, "structure": {"cell": {"a": 6.378, "c": 6.06}, "sites": [["Fe", "4a", 0, 0, 0], ["Pd", "4a", 0, 0, 0.4964], ["O", "8b", 0, 0.1914, 0.7552], ["O", "8b", 0, 0.1921, 0.2384]], "relaxed_in": "r²SCAN+U (U = 2.5 eV on Fe)", "starting_structure": "a calculated one from the Alexandria database"}, "ground_state": {"method": "r²SCAN+U", "program": "dft", "energy_above_hull_meV_per_atom": 95, "magnetic_order": "ferromagnetic"}, "notes_on_the_results": {"notes": ["Under pressure the cell's shape doesn't follow smoothly, so the numbers that follow may be far off, and don't count as results. With 2% less and more volume (steps of 0.02 in ln V), and the shape and atoms relaxed, in the same magnetic order, the pressure changes by +4.41 and −3.93 GPa, which is a bulk modulus of 209 GPa. Each 1% of volume changes a by 0.51% and c by −0.02%. The integral of the spin density's size, which is 0.74 μB per atom, changes by −0.38% when squeezed and by +0.37% when stretched, so d ln m/d ln V is 0.19. The net moment changes by +0.008 and −0.006 μB per formula unit.", "Its elastic constants didn't settle whether the structure is mechanically stable, and these results are for it with its symmetry kept.", "The remaining notes are on the crystal's structure and ground state.", "The crystal comes out as a metal with its U, which suits insulators: a U favours moments, and an order of charges or orbitals that would open a gap can be missed."]}, "run_times": {"this_property": ["r²SCAN+U relaxation in a fixed cell, 7 runs (12 atoms, 9×9×9 k-mesh, spin-polarised): from 19 s (2 steps) to 53 s (6 steps) on 16 vCPUs, summing to 4.0 min."]}}